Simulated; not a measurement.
{"formula": "Sm4O4Se3", "space_group": "Amm2", "property": "Seebeck coefficient against doping and temperature", "of": {"carriers": "electrons"}, "method": {"name": "Boltzmann equation at a constant relaxation time, on r²SCAN's bands with spin–orbit coupling", "program": "VASP 6.6.1 and BoltzTraP2 26.3.1", "known_error": "In our only tests with gaps over 1 eV in r²SCAN, on three oxides and TiCoSb, whose gaps reach 2.2 eV, it fell short of all 14 measured coefficients, typically by a third."}, "notes": ["The bands are VASP's, with its own PAW files, since our DFT code can't give spin–orbit coupling with the PAW files that we made to hold 4f in the core. So their gap without the coupling can differ from the ground state's.", "BoltzTraP2 interpolated the bands from 657 k-points that symmetry leaves distinct, and misses further points near the edges by about 1 meV.", "Each mass is that of one parabolic band with as many electrons and the same conductivity or Seebeck coefficient.", "While one sign of carrier conducts, the coefficient depends on how the relaxation time changes with energy, and not on its length. The second set of values has scattering in proportion to the density of states, which in doped crystals missed measurements by more, nearly always falling short, and sometimes had the wrong sign.", "The highest power factor is sought among the dopings of 10¹⁷ to 10²¹ per cm³ that give the coefficient the carriers' own sign, and leave the Fermi level within 0.5 eV of the gap.", "Doping only moves the Fermi level in the static crystal's bands, which is crude at 10²¹ per cm³. Phonon drag and polarons are left out, and whether the crystal can be so doped or so heated isn't calculated.", "The remaining notes are on the crystal's structure and ground state.", "Sm is calculated as trivalent, with its 4f electrons held in the core, so their moment and levels are left out. Its PAW file is pslibrary's, regenerated with an added f projector that was set by agreement with VASP.", "Sm's empty 4f level may really lie below the conduction band, and narrow the gap.", "The gap in r²SCAN is typically 20 to 30% too narrow, by our tests."], "caution": "Some of these results are doubtful; see the notes after them.", "values": {"net_doping_per_cm3": [1e+18, 1e+19, 1e+20, 1e+21], "seebeck_coefficient_microvolt_per_K": {"300 K": [-471, -280, -128, -34], "600 K": [-587, -390, -207, -65], "900 K": [-645, -447, -255, -88]}, "seebeck_coefficient_with_scattering_by_density_of_states_microvolt_per_K": {"300 K": [-392, -202, -63, -15], "600 K": [-505, -310, -140, -46], "900 K": [-576, -379, -197, -75]}, "seebeck_coefficient_by_axis_microvolt_per_K": {"a": {"300 K": [-473, -282, -130, -34], "600 K": [-589, -393, -209, -66], "900 K": [-647, -450, -257, -89]}, "b": {"300 K": [-456, -264, -110, -7], "600 K": [-557, -360, -176, -15], "900 K": [-604, -406, -212, -26]}, "c": {"300 K": [-416, -221, -41, -33], "600 K": [-485, -287, -90, 0], "900 K": [-527, -329, -131, 12]}}, "conductivity_over_relaxation_time_1e18_per_ohm_m_s": {"300 K": [0.11, 1.1, 10, 83], "600 K": [0.1, 1.0, 9.7, 81], "900 K": [0.094, 0.93, 9.1, 79]}, "conductivity_over_relaxation_time_by_axis_1e18_per_ohm_m_s": {"a": {"300 K": [0.32, 3.1, 29, 240], "600 K": [0.29, 2.9, 28, 240], "900 K": [0.27, 2.7, 26, 230]}, "b": {"300 K": [0.015, 0.15, 1.2, 5.4], "600 K": [0.012, 0.11, 1.0, 4.9], "900 K": [0.0091, 0.09, 0.83, 4.3]}, "c": {"300 K": [0.0071, 0.066, 0.35, 0.22], "600 K": [0.0034, 0.032, 0.21, 0.22], "900 K": [0.0019, 0.018, 0.13, 0.22]}}, "undoped_seebeck_coefficient_microvolt_per_K": {"900 K": -328}, "undoped_seebeck_coefficient_with_scattering_by_density_of_states_microvolt_per_K": {"900 K": -699}, "undoped_seebeck_coefficient_by_axis_microvolt_per_K": {"a": {"900 K": -457}, "b": {"900 K": 686}, "c": {"900 K": 422}}, "undoped_conductivity_over_relaxation_time_1e18_per_ohm_m_s": {"900 K": 0.00069}, "undoped_conductivity_over_relaxation_time_by_axis_1e18_per_ohm_m_s": {"a": {"900 K": 0.0018}, "b": {"900 K": 0.00021}, "c": {"900 K": 2.8e-05}}, "undoped_carriers_of_each_sign_per_cm3": {"900 K": 4900000000000000.0}, "fermi_level_above_the_conduction_band_bottom_eV": {"300 K": [-0.07, -0.01, 0.08, 0.31], "600 K": [-0.21, -0.09, 0.05, 0.31], "900 K": [-0.38, -0.2, 0.0, 0.3]}, "conductivity_mass_in_electron_masses": {"300 K": [0.25, 0.25, 0.27, 0.34], "600 K": [0.28, 0.28, 0.29, 0.35], "900 K": [0.3, 0.3, 0.31, 0.36]}, "seebeck_mass_in_electron_masses": {"300 K": [0.84, 0.87, 1.1, 1.1], "600 K": [1.0, 1.0, 1.1, 1.1], "900 K": [1.1, 1.1, 1.1, 1.0]}, "highest_power_factor_over_relaxation_time_1e10_W_per_m_K2_s": {"300 K": 18, "600 K": 47, "900 K": 77}, "doping_at_that_power_factor_per_cm3": {"300 K": 2e+20, "600 K": 3e+20, "900 K": 4e+20}, "seebeck_coefficient_at_that_power_factor_microvolt_per_K": {"300 K": -104, "600 K": -140, "900 K": -153}, "gap_of_these_bands_eV": 1.64}, "structure": {"cell": {"a": 8.408, "b": 3.945, "c": 12.737}, "sites": [["Sm", "2a", 0, 0, 0], ["Sm", "2b", 0.5, 0, 0.0168], ["Sm", "4c", 0.2369, 0, 0.6807], ["O", "2a", 0, 0, 0.5871], ["O", "2b", 0.5, 0, 0.6145], ["O", "4c", 0.2442, 0, 0.0854], ["Se", "2a", 0, 0, 0.3108], ["Se", "4c", 0.3531, 0, 0.3539]], "relaxed_in": "r²SCAN", "starting_structure": "a measured one from the Crystallography Open Database"}, "ground_state": {"method": "r²SCAN", "program": "our DFT code", "energy_above_hull_meV_per_atom": 0, "magnetic_order_without_4f_moments": "none"}, "notes_on_the_results": {"notes": ["The bands have a gap of 1.64 eV, against a gap of 1.65 eV without spin–orbit coupling. The 4f electrons of Sm are held in the core. That leaves out their moments, which would scatter the carriers, and their levels, which may lie in the gap and trap them.", "Within 0.3 eV of their bottom, the conduction bands have minima at the zone-boundary point k = (0.5, 0, 0) (one valley). Here k is in the reciprocal axes of the conventional cell. Valleys with a barrier of under 15 meV between them count as one.", "The undoped values hang on the gap, and the coefficient above all on the assumption that electrons and holes have the same relaxation time. At 900 K they hold only for a perfect crystal, since a real one's defects can outnumber so few carriers. At 900 K the coefficient can be tens of μV/K off, since the sums count no state over 18 kT from the Fermi level. At 300 and 600 K the gap is too wide for the sums to give them.", "The values without an axis are for grains of all orientations side by side. It can conduct under 5% as well along b and along c as it does at best, so the coefficient there is of little use."]}, "run_times": {"this_property": ["VASP, r²SCAN single point, 2 runs (11 atoms): 74 s (45 k-points, light settings) and 2.2 min (96 k-points) on 4 vCPUs (AMD EPYC).", "VASP, r²SCAN single point with band energies (11 atoms, 48 k-points, bands at 95 k-points): 5.7 min on 4 vCPUs (AMD EPYC).", "VASP, r²SCAN+SOC single point with band energies, 4 runs (11 atoms, 48 k-points): from 10 min (bands at 52 k-points) to 40 min (bands at 247 k-points) on 16 vCPUs (AMD EPYC), summing to 1.9 h.", "BoltzTraP2, band interpolation and Boltzmann transport (11 atoms, 12 bands, 657 irreducible k-points): 36 s on 4 vCPUs (AMD EPYC).", "BoltzTraP2, band interpolation and search for valleys (11 atoms, 12 bands, 657 irreducible k-points): 26 s on 4 vCPUs (AMD EPYC).", "Together these used 32 vCPU-hours."]}}